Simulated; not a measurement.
{"material": "amorphous ZrSiO₄", "defect": "C in place of O", "method": "These results are calculated by density functional theory, in the hybrid HSE06 unless a key names another functional. The film is modelled by 6 periodic cells, with no surface, which were chosen from 8 for a low energy, a wide gap and few dangling bonds. First the learned potential PET-MAD-S 1.6 quenched them from the melt at about 70 K/ps, with springs to keep hot anions from pairing. r²SCAN then aged each by keeping whichever of over 100 local disturbances lowered it, and r²SCAN+rVV10 relaxed it to zero stress. Plain r²SCAN then relaxed its atoms once more. Each site is a random O atom of a cell. The film only relaxes about the defect, and isn't melted or annealed with it, so an impurity that was there during growth may be bonded otherwise. Our plane-wave PAW DFT code relaxed each charge at fixed volume and spin, first in r²SCAN (500 eV) from distorted starts and from the neighbouring charges' structures, and then in HSE06 (450 eV) from the best of those, at Γ. Spin–orbit coupling and zero-point motion are left out. Charged cells have Kumagai and Oba's correction, and vertical levels that of Gake et al., both in our own code, with the film's dielectric constants from perturbation theory in r²SCAN, at Γ in one to three of its cells.", "known_error": "In our tests, mostly on vacancies, H and main-group guests in oxides and nitrides, a site's thermodynamic level in HSE06 moved by 0.05 eV in VASP at the same structures (root mean square), by 0.2 in a cell four times as large, and by 0.2 with 60% more starts, which moved a mean of six sites by 0.1. Most hardly moved, and a few by 1 eV or more. Those starts moved HSE06's vertical levels by 0.4 eV, and formation energies in both HSE06 and r²SCAN by 0.2, apart from two sites in Si₃N₄. Where we compared them, HSE06's gaps of such cells lay from about 1.5 eV under measured ones (SiO₂ and AlN) to about 1 over (Nb₂O₅), so whether a level near an edge is in a real film's gap isn't settled.", "check_against_measurements": "In HSE06, eleven vertical levels in amorphous oxides were 0.9 eV from measured absorption, photoemission and detrapping energies (root mean square), which misses our bar of 0.6, though an absorption also has the attraction that these leave out. The error in a change was 1.2 eV, against 2.1 for predicting none. HSE06's thermodynamic levels in two silicate glasses failed against redox potentials in melts: under 80% of pairs were in order, and changes were worse than predicting none. A melt compensates each charge and these cells don't, and the errors follow the defect's charge, by about 1 eV for each unit.", "definitions": "A level is the Fermi level at which two relaxed charges are equal in energy, whatever barrier lies between them. A vertical level keeps the atoms of its first charge, and has no attraction between electron and hole. Each method's edges are its own highest filled and lowest empty levels of the same cell with nothing added. They can be tail states, and they and the film's own traps can lie on the miscoordinated atoms that a fast quench leaves. U is the level at which a charge gains an electron less that at which it loses one. It is given only at sites where every carrier is on or beside the defect, so its mean needn't be the difference of the mean levels. A carrier counts as spread if under about half of it lies in a sphere of 15 atoms' volume. So small a cell can't hold a shallow, hydrogen-like state. A state with no unpaired electron is spin-restricted. Each method has its own state of each charge, which is the lowest that it found, except that one with a spread carrier has to be 0.7 eV lower to count, and one with a carrier trapped elsewhere 0.5 eV. Charges that weren't tried can be lower, as the film itself can trap further carriers. A bond is any contact within 0.45 Å of the covalent radii's sum that no third atom bridges at over 80°. Formation energies have the Fermi level at the method's own valence edge, and exchange atoms with graphite and O₂ molecules. They leave out what the glass itself gained, where undoing the defect shows a gain. An atom's spin or share is that in its Voronoi cell.", "charges_tried": ["+2", "+1", "0", "−1", "−2"], "site": "4 of 6", "place_angstrom": [9.92, 4.56, 2.79], "bonds_of_the_O_that_was_there_in_r2scan": "Si at 1.61, Zr at 2.16, Zr at 2.22 Å", "the_host_cells_atoms_by_number_of_bonds_in_r2scan": {"O": {"2": 33, "3": 35, "4": 4}, "Si": {"4": 17, "5": 1}, "Zr": {"6": 12, "7": 6}}, "structure_before_relaxing_made_from_the_r2scan_host": {"lattice_angstrom": [[10.846, 0.21, 0.172], [0.213, 11.21, -0.001], [0.174, 0.002, 11.579]], "positions_angstrom": {"O1": [8.57, 2.97, 5.72], "O2": [5.64, 5.41, 5.76], "O3": [2.3, 5.78, 4.35], "O4": [2.47, 7.05, 11.01], "O5": [10.62, 5.9, 10.34], "O6": [0.46, 8.0, 5.78], "O7": [3.17, 10.49, 6.96], "O8": [10.67, 8.79, 9.89], "O9": [7.76, 0.84, 7.7], "O10": [6.37, 3.26, 7.26], "O11": [8.54, 9.72, 11.1], "O12": [6.51, 10.5, 3.13], "O13": [4.88, 1.15, 6.89], "O14": [5.99, 8.44, 1.15], "O15": [8.59, 6.03, 6.88], "O16": [7.96, 0.76, 4.34], "O17": [9.35, 3.87, 8.25], "O18": [7.89, 5.31, 4.38], "O19": [8.63, 9.18, 2.43], "O20": [5.11, 4.96, 3.17], "O21": [10.16, 7.31, 1.25], "O22": [7.58, 3.14, 3.2], "O23": [6.12, 10.3, 8.49], "O24": [3.49, 7.21, 6.15], "O25": [8.72, 9.7, 8.37], "O26": [3.63, 1.15, 0.22], "O27": [5.93, 10.76, 11.04], "O28": [5.2, 2.65, 4.39], "O29": [7.35, 4.81, 9.73], "O30": [5.32, 3.8, 11.09], "O31": [1.43, 4.14, 6.66], "O32": [4.11, 11.25, 4.72], "O33": [5.93, 7.72, 7.25], "O34": [2.47, 8.64, 8.59], "O35": [10.5, 1.64, 6.96], "O36": [5.76, 6.27, 11.53], "O37": [3.07, 11.15, 2.49], "O38": [9.95, 3.52, 11.6], "O39": [9.89, 1.64, 9.59], "O40": [2.86, 3.35, 3.25], "O41": [3.73, 10.82, 9.44], "O42": [1.37, 2.34, 8.55], "O43": [0.93, -0.23, 8.57], "O44": [7.2, 9.99, 6.17], "O45": [10.65, 5.83, 5.38], "O46": [9.45, 0.94, 0.59], "O47": [3.59, 8.78, 3.79], "O48": [2.41, 6.13, 8.23], "O49": [8.32, 7.53, 9.67], "O50": [2.47, 1.77, 6.2], "O51": [6.78, 0.91, 1.2], "O52": [3.73, 3.32, 7.87], "O53": [5.7, 1.97, 9.26], "O54": [10.0, 10.4, 5.1], "O55": [10.48, 0.89, 3.0], "O56": [1.19, 0.58, 0.6], "O57": [5.08, 2.56, 1.94], "O58": [4.05, 6.93, 2.04], "O59": [4.88, 8.51, 9.91], "O60": [4.96, 5.71, 9.15], "O61": [3.18, 9.71, 0.42], "O62": [10.66, 6.79, 7.75], "O63": [10.86, 9.95, 1.33], "O64": [8.8, 7.97, 5.36], "O65": [7.84, 5.43, 1.69], "O66": [6.12, 7.45, 3.95], "O67": [1.23, 4.86, 1.47], "O68": [7.8, 2.2, 10.7], "O69": [1.63, 10.22, 4.55], "O70": [11.0, 8.53, 3.45], "O71": [11.0, 3.1, 4.73], "Si72": [10.66, 0.35, 1.49], "Si73": [2.9, 11.24, 0.87], "Si74": [9.88, 7.08, 6.23], "Si75": [3.12, 10.29, 3.84], "Si76": [0.23, 1.2, 8.3], "Si77": [0.4, 9.18, 4.62], "Si78": [2.58, 10.24, 8.44], "Si79": [9.07, 8.97, 9.78], "Si80": [10.16, 8.69, 2.05], "Si81": [5.18, 10.12, 9.76], "Si82": [7.49, 10.5, 7.68], "Si83": [3.55, 0.56, 6.19], "Si84": [9.39, 2.11, 11.12], "Si85": [8.33, 4.58, 2.99], "Si86": [2.26, 2.92, 7.33], "Si87": [5.08, 2.43, 7.86], "Si88": [4.44, 3.47, 3.1], "Si89": [5.85, 5.13, 10.37], "Zr90": [9.0, 5.82, 9.06], "Zr91": [6.68, 3.81, 5.23], "Zr92": [5.59, 1.87, 11.45], "Zr93": [1.73, 6.25, 6.35], "Zr94": [6.93, 6.95, 5.8], "Zr95": [4.05, 6.89, 4.14], "Zr96": [7.11, 10.05, 0.98], "Zr97": [1.15, 4.36, 3.39], "Zr98": [10.35, 5.33, 0.81], "Zr99": [8.01, 9.9, 4.4], "Zr100": [7.82, 2.53, 8.68], "Zr101": [4.26, 7.27, 8.21], "Zr102": [1.16, 7.15, 9.56], "Zr103": [3.88, 7.88, 0.24], "Zr104": [9.87, 1.35, 4.86], "Zr105": [10.11, 4.05, 6.37], "Zr106": [6.4, 1.32, 3.09], "Zr107": [6.13, 6.57, 1.91], "C108": [9.92, 4.56, 2.79]}}, "gap_in_hse06_ev": 5.34, "gap_in_r2scan_ev": 4.04, "levels": [{"charges": "+2/+1", "above_valence_edge_in_hse06_ev": 2.9, "below_conduction_edge_in_hse06_ev": 2.44, "above_valence_edge_in_r2scan_ev": 1.99}, {"charges": "+1/0", "above_valence_edge_in_hse06_ev": 3.28, "below_conduction_edge_in_hse06_ev": 2.06, "above_valence_edge_in_r2scan_ev": 2.48}, {"charges": "0/−1", "above_valence_edge_in_hse06_ev": 3.52, "below_conduction_edge_in_hse06_ev": 1.82, "above_valence_edge_in_r2scan_ev": 2.77}, {"charges": "−1/−2", "above_valence_edge_in_hse06_ev": 3.67, "below_conduction_edge_in_hse06_ev": 1.66, "above_valence_edge_in_r2scan_ev": 2.83}], "vertical_levels": [{"from_charge": "+2", "to_charge": "+1", "above_valence_edge_in_hse06_ev": 4.16, "below_conduction_edge_in_hse06_ev": 1.17}, {"from_charge": "+1", "to_charge": "+2", "above_valence_edge_in_hse06_ev": 0.96, "below_conduction_edge_in_hse06_ev": 4.38}, {"from_charge": "+1", "to_charge": "0", "above_valence_edge_in_hse06_ev": 5.0, "below_conduction_edge_in_hse06_ev": 0.34}, {"from_charge": "0", "to_charge": "+1", "above_valence_edge_in_hse06_ev": 1.93, "below_conduction_edge_in_hse06_ev": 3.4}, {"from_charge": "−1", "to_charge": "0", "above_valence_edge_in_hse06_ev": 1.57, "below_conduction_edge_in_hse06_ev": 3.77}, {"from_charge": "−1", "to_charge": "−2", "above_valence_edge_in_hse06_ev": 4.8, "below_conduction_edge_in_hse06_ev": 0.54}, {"from_charge": "−2", "to_charge": "−1", "above_valence_edge_in_hse06_ev": 2.53, "below_conduction_edge_in_hse06_ev": 2.81}], "u_by_charge_in_hse06_ev": {"+1": 0.38, "0": 0.24, "−1": 0.16}, "states_in_hse06": [{"charge": "+2", "unpaired_electrons": 0, "carriers": "on or beside the defect", "lowest_of_the_charges_tried_at_fermi_levels": "below 2.90 eV", "formation_energy_in_r2scan_ev": 3.57, "correction_included_in_hse06_ev": 0.56, "bonds_of_the_added_C": "O at 1.24, Si at 1.90, Zr at 2.29 Å", "new_bonds_between_anions": ["O67–C108 at 1.24 Å"], "other_minima": [{"uncorrected_energy_over_this_in_hse06_ev": 0.65, "unpaired_electrons": 2}], "unpaired_electrons_tried_in_either_method": [0, 2], "starts": {"HSE06": 2, "r²SCAN": 22}, "largest_force_ev_per_angstrom": 0.025, "relaxed_positions_of_atoms_that_moved_over_0.15_angstrom": {"O1": [8.24, 2.91, 5.98], "O2": [5.7, 5.99, 5.68], "O3": [2.55, 5.71, 4.61], "O4": [2.66, 7.17, 11.17], "O5": [10.42, 6.05, 10.03], "O6": [0.68, 7.98, 5.43], "O7": [2.74, 10.59, 7.06], "O8": [10.61, 8.74, 9.47], "O9": [7.24, 0.98, 7.46], "O10": [5.93, 3.37, 7.16], "O11": [8.43, 9.33, 10.75], "O12": [6.97, 10.42, 2.75], "O13": [4.5, 1.14, 7.21], "O14": [6.23, 8.44, 0.9], "O15": [8.0, 5.67, 6.79], "O16": [7.83, 0.55, 4.57], "O17": [9.35, 3.97, 8.1], "O18": [8.18, 4.94, 4.42], "O19": [8.63, 8.37, 2.5], "O20": [5.14, 4.73, 3.71], "O21": [10.42, 7.47, 0.72], "O22": [7.98, 2.87, 2.89], "O24": [3.51, 7.2, 6.5], "O25": [8.73, 10.24, 8.3], "O27": [6.0, 10.92, 10.92], "O28": [5.54, 2.45, 4.46], "O29": [7.03, 4.62, 9.11], "O30": [5.94, 4.01, 11.52], "O31": [1.37, 4.18, 6.38], "O32": [4.19, 11.03, 5.01], "O33": [5.73, 7.51, 7.84], "O34": [2.43, 8.66, 8.86], "O35": [10.38, 1.02, 6.83], "O36": [7.76, 6.02, 10.89], "O37": [3.54, 11.14, 2.64], "O38": [9.6, 3.74, 11.22], "O39": [9.69, 1.69, 9.31], "O40": [3.01, 3.14, 3.46], "O42": [1.1, 2.26, 8.24], "O43": [0.8, -0.23, 8.91], "O44": [7.19, 9.67, 6.24], "O45": [10.66, 5.83, 4.85], "O46": [9.72, 1.24, 0.36], "O47": [3.73, 8.63, 3.91], "O48": [2.19, 6.17, 8.55], "O49": [8.33, 7.75, 8.49], "O50": [2.38, 1.83, 5.97], "O51": [6.92, 0.99, 1.02], "O52": [3.41, 3.44, 7.86], "O53": [5.42, 2.28, 9.38], "O54": [10.03, 10.22, 4.72], "O55": [10.26, 1.01, 2.98], "O56": [1.24, 0.16, 0.97], "O57": [5.19, 2.49, 2.04], "O58": [4.77, 6.86, 2.23], "O59": [4.84, 8.67, 10.12], "O60": [5.09, 6.16, 10.31], "O61": [3.42, 9.63, 0.68], "O62": [10.47, 6.5, 7.19], "O63": [10.03, 10.15, 1.34], "O65": [7.9, 5.53, 1.94], "O66": [6.53, 7.93, 4.24], "O67": [0.57, 4.28, 2.28], "O68": [7.68, 2.15, 10.42], "O69": [1.75, 10.22, 4.31], "O70": [11.24, 8.57, 3.05], "O71": [10.65, 3.12, 4.83], "Si72": [10.53, 0.44, 1.51], "Si73": [3.07, 11.19, 1.08], "Si74": [10.23, 7.15, 5.7], "Si75": [3.34, 10.18, 3.91], "Si76": [0.06, 1.0, 8.17], "Si77": [0.55, 9.18, 4.27], "Si78": [2.43, 10.27, 8.62], "Si79": [9.04, 9.01, 9.29], "Si80": [10.13, 8.6, 1.85], "Si82": [7.33, 10.62, 7.59], "Si83": [3.35, 0.52, 6.29], "Si84": [9.26, 2.21, 10.83], "Si85": [8.55, 4.36, 2.95], "Si86": [2.05, 2.91, 7.16], "Si87": [4.76, 2.54, 7.95], "Si88": [4.6, 3.25, 3.32], "Si89": [6.36, 5.17, 10.52], "Zr90": [8.75, 5.8, 8.81], "Zr91": [6.49, 4.13, 5.37], "Zr93": [1.84, 6.29, 6.58], "Zr94": [7.0, 7.41, 6.42], "Zr95": [4.27, 6.76, 4.4], "Zr96": [7.25, 10.17, 0.6], "Zr97": [1.44, 4.05, 4.15], "Zr98": [9.38, 5.63, 0.24], "Zr99": [8.01, 9.68, 4.34], "Zr100": [7.66, 2.66, 8.37], "Zr101": [4.1, 7.23, 8.78], "Zr102": [1.08, 7.25, 9.96], "Zr103": [4.13, 7.86, 0.43], "Zr104": [9.68, 1.26, 4.94], "Zr105": [9.6, 4.37, 6.13], "Zr106": [6.7, 1.31, 3.0], "Zr107": [6.76, 7.23, 2.38], "C108": [10.24, 4.64, 2.12]}}, {"charge": "+1", "unpaired_electrons": 1, "carriers": "on or beside the defect", "lowest_of_the_charges_tried_at_fermi_levels": "above 2.90 eV and below 3.28 eV", "formation_energy_in_r2scan_ev": 5.55, "correction_included_in_hse06_ev": 0.14, "bonds_of_the_added_C": "O at 1.37, Si at 1.81, Zr at 2.20 Å", "new_bonds_between_anions": ["O67–C108 at 1.37 Å"], "atoms_with_most_spin": [{"atom": "C108", "spin": 0.65}, {"atom": "O67", "spin": 0.21, "from_the_added_atom_angstrom": 1.4, "bonds": "C at 1.37, Zr at 2.16, Zr at 2.22 Å"}], "other_minima": [{"uncorrected_energy_over_this_in_hse06_ev": 0.09, "unpaired_electrons": 1}], "unpaired_electrons_tried_in_either_method": [1, 3], "starts": {"HSE06": 2, "r²SCAN": 23}, "largest_force_ev_per_angstrom": 0.031, "relaxed_positions_of_atoms_that_moved_over_0.15_angstrom": {"O1": [8.15, 2.82, 5.92], "O2": [5.79, 5.8, 5.56], "O3": [2.3, 5.88, 4.15], "O4": [2.75, 7.14, 11.01], "O7": [2.87, 10.43, 6.97], "O9": [7.42, 0.85, 7.57], "O10": [5.93, 3.24, 7.07], "O12": [6.7, 10.49, 2.89], "O13": [4.69, 0.9, 6.99], "O14": [6.06, 8.61, 0.93], "O16": [7.77, 0.58, 4.56], "O17": [9.27, 3.92, 8.11], "O18": [8.13, 5.04, 4.63], "O19": [8.47, 8.74, 2.42], "O20": [4.79, 4.58, 3.73], "O21": [10.14, 7.39, 0.93], "O23": [6.19, 10.1, 8.6], "O24": [3.49, 7.28, 5.9], "O25": [8.85, 9.98, 8.34], "O27": [5.98, 10.97, 11.02], "O28": [5.12, 2.28, 4.44], "O29": [7.1, 4.66, 9.12], "O30": [5.95, 3.94, 11.5], "O31": [1.89, 4.2, 6.08], "O32": [4.18, 10.69, 4.83], "O33": [5.72, 7.43, 7.75], "O34": [2.53, 8.64, 8.8], "O35": [10.29, 0.83, 6.86], "O36": [7.97, 5.76, 11.09], "O37": [3.37, 11.24, 2.56], "O38": [9.77, 3.57, 11.35], "O39": [9.81, 1.64, 9.37], "O40": [2.62, 3.1, 3.26], "O42": [0.95, 2.38, 7.85], "O43": [0.99, -0.13, 8.82], "O44": [7.14, 9.65, 6.29], "O46": [9.49, 1.03, 0.43], "O47": [3.68, 8.57, 3.13], "O48": [2.55, 6.17, 8.31], "O49": [8.43, 7.66, 9.21], "O50": [2.5, 1.6, 5.84], "O51": [6.85, 1.08, 1.15], "O52": [3.42, 3.06, 7.86], "O53": [5.52, 2.13, 9.27], "O54": [9.98, 10.25, 4.72], "O55": [10.16, 1.1, 3.02], "O56": [1.16, 0.59, 0.92], "O57": [4.96, 2.44, 2.02], "O58": [4.9, 6.68, 2.07], "O59": [4.85, 8.69, 10.28], "O60": [5.31, 6.17, 10.4], "O61": [3.13, 9.8, 0.54], "O62": [10.82, 6.83, 7.73], "O63": [10.47, 10.09, 1.5], "O65": [7.95, 5.66, 2.1], "O66": [6.51, 7.94, 4.2], "O67": [0.26, 4.81, 1.92], "O68": [7.73, 2.14, 10.44], "O69": [1.72, 9.94, 4.21], "O70": [10.98, 8.28, 3.27], "O71": [10.72, 3.03, 5.18], "Si72": [10.51, 0.49, 1.57], "Si73": [2.93, 11.37, 0.99], "Si75": [3.25, 10.04, 3.65], "Si76": [0.1, 1.01, 8.1], "Si77": [0.41, 9.02, 4.39], "Si79": [9.17, 9.03, 9.61], "Si80": [10.07, 8.6, 1.96], "Si83": [3.46, 0.31, 6.12], "Si84": [9.31, 2.11, 10.87], "Si85": [8.43, 4.47, 3.12], "Si86": [2.15, 2.81, 6.88], "Si87": [4.83, 2.28, 7.83], "Si88": [4.22, 3.12, 3.27], "Si89": [6.51, 5.11, 10.59], "Zr91": [6.33, 3.9, 5.17], "Zr93": [1.88, 6.3, 6.34], "Zr94": [6.93, 7.31, 6.23], "Zr95": [4.12, 6.63, 4.12], "Zr96": [7.2, 10.27, 0.77], "Zr97": [1.1, 4.18, 3.88], "Zr98": [9.62, 5.42, 0.58], "Zr99": [7.95, 9.74, 4.4], "Zr100": [7.61, 2.61, 8.42], "Zr101": [4.27, 7.17, 8.99], "Zr103": [3.96, 8.05, 0.61], "Zr104": [9.65, 1.23, 5.0], "Zr105": [9.47, 4.26, 6.18], "Zr107": [6.75, 7.33, 2.3], "C108": [10.18, 4.25, 2.74]}}, {"charge": "0", "unpaired_electrons": 0, "carriers": "on or beside the defect", "lowest_of_the_charges_tried_at_fermi_levels": "above 3.28 eV and below 3.52 eV", "formation_energy_in_r2scan_ev": 8.03, "bonds_of_the_added_C": "O at 1.50, Si at 1.76, Zr at 2.21, Zr at 2.40 Å", "new_bonds_between_anions": ["O71–C108 at 1.50 Å"], "other_minima": [{"uncorrected_energy_over_this_in_hse06_ev": 0.25, "unpaired_electrons": 0}, {"uncorrected_energy_over_this_in_hse06_ev": 0.58, "unpaired_electrons": 2}], "unpaired_electrons_tried_in_either_method": [0, 2], "starts": {"HSE06": 3, "r²SCAN": 31}, "largest_force_ev_per_angstrom": 0.043, "relaxed_positions_of_atoms_that_moved_over_0.15_angstrom": {"O1": [8.37, 3.22, 5.51], "O2": [5.66, 5.75, 5.76], "O3": [2.42, 5.97, 4.42], "O4": [2.79, 7.1, 11.07], "O10": [6.23, 3.35, 7.14], "O11": [8.49, 9.75, 10.84], "O12": [6.85, 10.52, 2.84], "O13": [4.77, 1.14, 7.01], "O14": [6.26, 8.63, 1.05], "O15": [8.63, 5.98, 6.75], "O16": [7.82, 0.74, 4.45], "O18": [7.45, 5.51, 3.94], "O19": [8.47, 8.27, 2.74], "O20": [4.78, 4.67, 3.71], "O21": [10.32, 7.25, 1.14], "O22": [7.31, 3.16, 3.12], "O24": [3.55, 7.18, 6.36], "O25": [8.81, 9.8, 8.23], "O26": [3.39, 1.09, 0.26], "O27": [5.88, 10.94, 10.99], "O28": [5.14, 2.4, 4.51], "O30": [5.48, 3.89, 11.34], "O31": [1.36, 4.12, 6.38], "O32": [4.2, 11.07, 4.79], "O33": [5.91, 7.76, 7.58], "O35": [10.44, 1.68, 6.71], "O36": [6.21, 6.37, 11.7], "O38": [10.09, 3.47, 11.41], "O39": [9.86, 1.64, 9.37], "O40": [2.61, 3.15, 3.48], "O42": [1.29, 2.37, 8.32], "O43": [0.91, -0.2, 8.41], "O46": [9.49, 0.92, 0.39], "O47": [3.59, 8.63, 3.82], "O48": [2.34, 6.12, 8.38], "O49": [8.44, 7.53, 9.39], "O50": [2.44, 1.68, 6.07], "O51": [6.67, 1.14, 1.12], "O52": [3.62, 3.41, 7.66], "O53": [5.57, 2.23, 9.27], "O54": [9.95, 10.37, 4.9], "O55": [10.32, 0.95, 2.91], "O56": [1.08, -0.15, 0.73], "O57": [4.78, 2.42, 2.08], "O58": [4.79, 6.88, 2.28], "O59": [4.96, 8.57, 10.02], "O60": [5.0, 5.75, 9.47], "O61": [3.48, 9.57, 0.61], "O63": [9.9, 9.96, 1.58], "O64": [8.85, 8.06, 5.52], "O65": [8.23, 5.38, 1.58], "O66": [6.35, 7.96, 4.31], "O67": [1.32, 4.99, 1.52], "O71": [10.6, 3.34, 4.24], "Si72": [10.44, 0.21, 1.48], "Si73": [2.9, 11.03, 0.98], "Si75": [3.17, 10.15, 3.89], "Si76": [0.18, 1.21, 8.07], "Si79": [9.16, 8.97, 9.6], "Si80": [10.0, 8.42, 2.15], "Si84": [9.43, 2.12, 10.92], "Si86": [2.18, 2.92, 7.09], "Si87": [4.98, 2.53, 7.81], "Si88": [4.18, 3.21, 3.36], "Si89": [6.05, 5.19, 10.57], "Zr90": [9.17, 5.76, 9.1], "Zr91": [6.39, 4.02, 5.08], "Zr92": [5.35, 1.95, 11.52], "Zr94": [6.97, 7.24, 6.11], "Zr95": [4.29, 6.81, 4.32], "Zr96": [7.2, 10.32, 0.71], "Zr97": [1.24, 4.59, 3.42], "Zr98": [10.37, 5.14, 0.96], "Zr99": [7.91, 9.73, 4.38], "Zr100": [7.7, 2.64, 8.62], "Zr101": [4.23, 7.23, 8.44], "Zr102": [1.27, 7.14, 9.81], "Zr103": [4.27, 7.78, 0.38], "Zr104": [9.66, 1.35, 4.73], "Zr105": [9.9, 4.19, 6.21], "Zr107": [6.82, 6.99, 2.1], "C108": [10.02, 4.15, 3.12]}}, {"charge": "−1", "unpaired_electrons": 1, "carriers": "on or beside the defect", "lowest_of_the_charges_tried_at_fermi_levels": "above 3.52 eV and below 3.67 eV", "formation_energy_in_r2scan_ev": 10.8, "correction_included_in_hse06_ev": 0.13, "bonds_of_the_added_C": "Si at 1.76, Zr at 2.19, Zr at 2.25 Å", "atoms_with_most_spin": [{"atom": "C108", "spin": 0.78}], "unpaired_electrons_tried_in_either_method": [1], "starts": {"HSE06": 2, "r²SCAN": 26}, "largest_force_ev_per_angstrom": 0.019, "relaxed_positions_of_atoms_that_moved_over_0.15_angstrom": {"O1": [8.23, 2.81, 5.68], "O2": [5.63, 5.58, 5.8], "O3": [2.3, 5.94, 4.29], "O7": [2.96, 10.49, 6.95], "O10": [6.14, 3.25, 7.22], "O11": [8.51, 9.79, 10.89], "O12": [6.69, 10.48, 2.87], "O13": [4.75, 1.03, 7.01], "O14": [5.95, 8.77, 0.89], "O15": [8.64, 6.2, 6.95], "O17": [9.18, 3.91, 7.98], "O18": [7.92, 5.15, 4.64], "O19": [8.37, 8.49, 2.47], "O20": [4.8, 4.62, 3.7], "O21": [10.27, 7.22, 1.08], "O22": [7.34, 3.17, 3.24], "O25": [8.77, 9.69, 8.23], "O26": [3.46, 1.11, 0.2], "O27": [5.91, 10.94, 10.94], "O28": [5.08, 2.3, 4.46], "O30": [5.4, 3.92, 11.22], "O31": [1.75, 4.26, 6.3], "O32": [4.15, 11.02, 4.8], "O35": [10.35, 1.02, 6.85], "O36": [5.99, 6.46, 11.56], "O37": [3.34, 11.02, 2.49], "O38": [10.19, 3.52, 11.42], "O39": [9.81, 1.67, 9.42], "O40": [2.6, 3.05, 3.46], "O42": [1.05, 2.43, 8.1], "O43": [0.97, -0.14, 8.76], "O47": [3.63, 8.61, 3.81], "O50": [2.47, 1.72, 6.02], "O51": [6.71, 1.1, 1.11], "O52": [3.55, 3.17, 7.92], "O54": [9.95, 10.32, 4.77], "O55": [10.32, 1.08, 2.99], "O56": [1.12, 0.16, 0.81], "O57": [4.84, 2.46, 2.02], "O58": [4.5, 6.9, 2.13], "O60": [4.98, 5.75, 9.3], "O62": [10.75, 6.91, 7.74], "O63": [10.13, 10.02, 1.57], "O65": [7.48, 5.51, 2.0], "O66": [6.28, 7.62, 4.09], "O67": [1.51, 4.83, 1.65], "O68": [7.85, 2.34, 10.63], "O69": [1.64, 10.13, 4.3], "O70": [10.98, 8.38, 3.33], "O71": [10.76, 3.13, 5.0], "Si72": [10.48, 0.35, 1.57], "Si73": [2.92, 11.09, 0.92], "Si74": [9.97, 7.22, 6.25], "Si75": [3.2, 10.12, 3.81], "Si76": [0.12, 1.09, 8.13], "Si77": [0.39, 9.12, 4.44], "Si80": [9.97, 8.46, 2.04], "Si84": [9.44, 2.19, 10.98], "Si86": [2.18, 2.93, 7.07], "Si87": [4.94, 2.37, 7.9], "Si88": [4.17, 3.17, 3.3], "Si89": [5.97, 5.24, 10.48], "Zr91": [6.32, 3.82, 5.19], "Zr92": [5.41, 1.97, 11.49], "Zr94": [6.97, 7.06, 5.96], "Zr95": [4.16, 6.71, 4.22], "Zr96": [7.13, 10.3, 0.73], "Zr97": [1.11, 4.39, 3.57], "Zr98": [10.75, 5.21, 0.81], "Zr103": [4.03, 7.77, 0.25], "Zr104": [9.71, 1.33, 4.93], "Zr105": [9.47, 4.29, 5.99], "Zr107": [6.51, 7.2, 2.02]}}, {"charge": "−2", "unpaired_electrons": 0, "lowest_of_the_charges_tried_at_fermi_levels": "above 3.67 eV", "formation_energy_in_r2scan_ev": 13.63, "correction_included_in_hse06_ev": 0.61, "bonds_of_the_added_C": "Si at 1.72, Zr at 2.10, Zr at 2.13 Å", "unpaired_electrons_tried_in_either_method": [0], "starts": {"HSE06": 1, "r²SCAN": 11}, "largest_force_ev_per_angstrom": 0.018, "relaxed_positions_of_atoms_that_moved_over_0.15_angstrom": {"O1": [8.21, 2.79, 5.61], "O2": [5.57, 5.6, 5.75], "O3": [2.3, 5.97, 4.28], "O4": [2.63, 7.01, 11.0], "O7": [2.95, 10.49, 6.96], "O10": [6.12, 3.25, 7.18], "O11": [8.52, 9.76, 10.91], "O12": [6.66, 10.49, 2.87], "O13": [4.76, 1.01, 6.99], "O14": [5.97, 8.75, 0.9], "O15": [8.63, 6.21, 6.94], "O17": [9.15, 3.91, 7.92], "O18": [7.85, 5.18, 4.63], "O19": [8.37, 8.54, 2.43], "O20": [4.76, 4.6, 3.67], "O21": [10.26, 7.28, 1.03], "O22": [7.28, 3.22, 3.22], "O27": [5.94, 10.92, 10.94], "O28": [5.06, 2.28, 4.43], "O30": [5.41, 3.91, 11.19], "O31": [1.85, 4.27, 6.28], "O32": [4.15, 10.97, 4.81], "O35": [10.33, 0.95, 6.87], "O36": [6.0, 6.44, 11.53], "O37": [3.33, 11.03, 2.49], "O38": [10.05, 3.58, 11.39], "O39": [9.8, 1.69, 9.42], "O40": [2.58, 3.01, 3.39], "O42": [1.02, 2.44, 8.04], "O43": [0.98, -0.11, 8.79], "O46": [9.51, 1.04, 0.48], "O47": [3.64, 8.59, 3.76], "O49": [8.44, 7.49, 9.56], "O50": [2.48, 1.7, 6.0], "O51": [6.73, 1.09, 1.11], "O52": [3.53, 3.12, 7.93], "O54": [9.95, 10.32, 4.77], "O55": [10.38, 1.06, 3.01], "O56": [1.14, 0.18, 0.79], "O57": [4.85, 2.45, 1.99], "O58": [4.54, 6.87, 2.13], "O62": [10.74, 6.92, 7.75], "O63": [10.16, 10.04, 1.56], "O65": [7.54, 5.5, 1.95], "O66": [6.32, 7.65, 4.07], "O67": [1.45, 4.86, 1.65], "O69": [1.64, 10.1, 4.3], "O70": [10.96, 8.38, 3.32], "O71": [10.81, 3.08, 5.15], "Si72": [10.5, 0.37, 1.57], "Si73": [2.94, 11.09, 0.91], "Si74": [9.96, 7.22, 6.26], "Si75": [3.2, 10.11, 3.8], "Si76": [0.1, 1.09, 8.13], "Si77": [0.38, 9.11, 4.44], "Si80": [9.98, 8.48, 2.02], "Si84": [9.4, 2.2, 10.98], "Si86": [2.18, 2.91, 7.04], "Si87": [4.93, 2.35, 7.88], "Si88": [4.14, 3.14, 3.26], "Si89": [5.97, 5.23, 10.45], "Zr90": [9.15, 5.76, 9.05], "Zr91": [6.27, 3.84, 5.14], "Zr92": [5.44, 1.96, 11.47], "Zr94": [6.96, 7.04, 5.93], "Zr95": [4.14, 6.69, 4.21], "Zr96": [7.15, 10.27, 0.76], "Zr97": [1.07, 4.37, 3.56], "Zr98": [10.58, 5.18, 1.0], "Zr103": [4.06, 7.76, 0.26], "Zr104": [9.73, 1.33, 4.94], "Zr105": [9.43, 4.3, 5.9], "Zr107": [6.53, 7.18, 2.02]}}]}